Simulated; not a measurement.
{"formula": "Mo2Co21B6", "space_group": "Fm-3m", "property": "phonon spectrum", "method": {"name": "harmonic phonons by finite displacements in r²SCAN", "program": "The DFT code for the forces and phonopy 4.13 for the interpolation, with our own scripts for the force constants and sums", "known_error": "In our tests on crystals that r²SCAN makes magnetic metals, the highest optical frequency at Γ, without any longitudinal shift, was typically 4% from the measured one and at worst 19% (12 crystals), but it gave a stable ferromagnet (hcp Co) a large imaginary mode in two programs."}, "notes": ["The force constants are from frozen waves at 3 distinct wavevectors, on a superlattice that is at least 14 Å across.", "The electrons are smeared by 0.15 eV, which weakens any anomaly that comes from the Fermi surface.", "The sums over the modes are given whether or not the crystal survives to each temperature, and leave out anharmonicity, thermal expansion, the electrons' part and the spins' part.", "The k-points can move a metal's low modes far: in our tests a denser mesh raised one by half in one metal, and made a large imaginary one real in another.", "An instability that the Fermi surface causes between the calculated wavevectors could be missed, as could a weak one to a uniform strain.", "The Debye temperature is that of a Debye spectrum with the same mean frequency, and can lie far from the usual one, which rests on the sound waves.", "The dispersion's lines are in the reciprocal axes of the conventional cell, and run from Γ up to the wave that doubles the primitive cell. A point with * is interpolated, which is least sure for the lowest branches, and can make a real mode imaginary.", "The remaining notes are on the crystal's structure and ground state.", "r²SCAN puts the magnetic metals Cr, Fe and Co too low in energy beside many of their compounds, so one that has been made can seem unstable, most of all where that element is among its competing phases.", "r²SCAN can give a metal moments that are too large, or that the real one lacks, and can choose the wrong order."], "caution": "Some of these results are doubtful; see the notes after them.", "structure": {"cell": {"a": 10.407}, "sites": [["Mo", "8c", 0.25, 0.25, 0.25], ["Co", "4a", 0, 0, 0], ["Co", "32f", 0.3819, 0.3819, 0.3819], ["Co", "48h", 0, 0.1712, 0.1712], ["B", "24e", 0.2749, 0, 0]], "relaxed_in": "r²SCAN", "starting_structure": "a calculated one from the Materials Project"}, "values": {"has_imaginary_modes": false, "highest_frequency_cm-1": 591, "optical_frequencies_at_gamma_cm-1": [125, 125, 125, 143, 143, 143, 162, 162, 162, 168, 168, 174, 174, 174, 181, 181, 181, 185, 185, 197, 197, 197, 204, 204, 204, 212, 214, 214, 214, 222, 222, 222, 226, 226, 226, 234, 234, 234, 239, 252, 252, 252, 254, 254, 256, 267, 267, 272, 272, 272, 276, 276, 276, 276, 292, 292, 292, 304, 309, 309, 309, 312, 312, 312, 324, 324, 490, 490, 490, 495, 495, 501, 573, 573, 573, 573, 573, 573, 582, 582, 582, 590, 590, 590], "frequencies_at_zone_boundary_cm-1": {"L": [92, 92, 94, 94, 133, 134, 134, 149, 159, 163, 163, 163, 164, 168, 168, 173, 173, 174, 174, 178, 180, 183, 183, 187, 187, 208, 214, 215, 215, 217, 217, 219, 219, 219, 221, 226, 231, 231, 232, 232, 239, 242, 242, 246, 246, 246, 250, 253, 253, 259, 259, 272, 272, 277, 279, 279, 283, 292, 302, 302, 302, 303, 303, 303, 311, 312, 312, 315, 315, 489, 491, 491, 495, 495, 498, 574, 574, 577, 577, 578, 580, 580, 583, 584, 584, 591, 591], "X": [108, 108, 113, 113, 118, 139, 139, 141, 146, 146, 157, 164, 169, 169, 169, 169, 169, 171, 176, 180, 186, 190, 190, 196, 202, 202, 204, 205, 212, 214, 214, 223, 227, 227, 232, 232, 232, 232, 234, 236, 236, 237, 238, 238, 242, 242, 244, 255, 255, 261, 261, 264, 268, 270, 270, 271, 283, 299, 299, 300, 300, 301, 301, 306, 306, 307, 310, 315, 333, 486, 492, 492, 495, 498, 499, 574, 574, 576, 577, 578, 578, 584, 585, 589, 589, 590, 590]}, "dispersion_cm-1": {"(ζ, 0, 0)": {"ζ = 0": [0, 0, 0, 125, 125, 125, 143, 143, 143, 162, 162, 162, 168, 168, 175, 175, 175, 181, 181, 181, 185, 185, 197, 197, 197, 204, 204, 204, 212, 214, 214, 214, 222, 222, 222, 226, 226, 226, 234, 234, 234, 239, 252, 252, 252, 254, 254, 256, 267, 267, 272, 272, 272, 276, 276, 276, 276, 292, 292, 292, 304, 309, 309, 309, 311, 311, 311, 324, 324, 490, 490, 490, 495, 495, 501, 573, 573, 573, 573, 573, 573, 582, 582, 582, 590, 590, 590], "ζ = 1/2*": [61, 61, 104, 126, 126, 129, 140, 143, 143, 150, 159, 159, 166, 166, 169, 171, 173, 176, 176, 180, 188, 190, 190, 191, 195, 204, 204, 204, 215, 215, 219, 219, 227, 227, 228, 229, 231, 231, 232, 234, 239, 239, 239, 248, 248, 248, 250, 255, 259, 265, 269, 271, 271, 272, 272, 273, 283, 294, 294, 297, 303, 304, 304, 308, 310, 310, 311, 316, 328, 488, 491, 491, 495, 496, 500, 574, 574, 574, 576, 576, 578, 580, 584, 584, 588, 591, 591], "ζ = 1": [108, 108, 113, 113, 118, 139, 139, 141, 146, 146, 157, 164, 169, 169, 169, 169, 169, 171, 176, 180, 186, 190, 190, 196, 202, 202, 204, 205, 212, 214, 214, 223, 227, 227, 232, 232, 232, 232, 234, 236, 236, 237, 238, 238, 242, 242, 244, 255, 255, 261, 261, 264, 268, 270, 270, 271, 283, 299, 299, 300, 300, 301, 301, 306, 306, 307, 310, 315, 333, 486, 492, 492, 495, 498, 499, 574, 574, 576, 577, 578, 578, 584, 585, 589, 589, 590, 590]}, "(ζ, ζ, 0)": {"ζ = 0": [0, 0, 0, 125, 125, 125, 143, 143, 143, 162, 162, 162, 168, 168, 175, 175, 175, 181, 181, 181, 185, 185, 197, 197, 197, 204, 204, 204, 212, 214, 214, 214, 222, 222, 222, 226, 226, 226, 234, 234, 234, 239, 252, 252, 252, 254, 254, 256, 267, 267, 272, 272, 272, 276, 276, 276, 276, 292, 292, 292, 304, 309, 309, 309, 311, 311, 311, 324, 324, 490, 490, 490, 495, 495, 501, 573, 573, 573, 573, 573, 573, 582, 582, 582, 590, 590, 590], "ζ = 1/2*": [77, 83, 118, 121, 125, 130, 135, 142, 143, 157, 160, 161, 164, 165, 171, 172, 173, 174, 176, 177, 185, 186, 190, 192, 195, 203, 205, 213, 215, 216, 218, 220, 223, 225, 228, 229, 230, 231, 231, 234, 238, 241, 241, 243, 243, 248, 253, 254, 254, 256, 265, 269, 269, 273, 277, 278, 282, 294, 297, 299, 302, 303, 306, 307, 308, 309, 311, 316, 323, 488, 491, 493, 495, 496, 498, 574, 575, 575, 577, 578, 579, 581, 583, 585, 587, 591, 591], "ζ = 1": [108, 108, 113, 113, 118, 139, 139, 141, 146, 146, 157, 164, 169, 169, 169, 169, 169, 171, 176, 180, 186, 190, 190, 196, 202, 202, 204, 205, 212, 214, 214, 223, 227, 227, 232, 232, 232, 232, 234, 236, 236, 237, 238, 238, 242, 242, 244, 255, 255, 261, 261, 264, 268, 270, 270, 271, 283, 299, 299, 300, 300, 301, 301, 306, 306, 307, 310, 315, 333, 486, 492, 492, 495, 498, 499, 574, 574, 576, 577, 578, 578, 584, 585, 589, 589, 590, 590]}, "(ζ, ζ, ζ)": {"ζ = 0": [0, 0, 0, 125, 125, 125, 143, 143, 143, 162, 162, 162, 168, 168, 175, 175, 175, 181, 181, 181, 185, 185, 197, 197, 197, 204, 204, 204, 212, 214, 214, 214, 222, 222, 222, 226, 226, 226, 234, 234, 234, 239, 252, 252, 252, 254, 254, 256, 267, 267, 272, 272, 272, 276, 276, 276, 276, 292, 292, 292, 304, 309, 309, 309, 311, 311, 311, 324, 324, 490, 490, 490, 495, 495, 501, 573, 573, 573, 573, 573, 573, 582, 582, 582, 590, 590, 590], "ζ = 1/4*": [49, 49, 94, 122, 122, 136, 137, 137, 141, 161, 161, 162, 168, 168, 170, 172, 172, 177, 178, 178, 186, 186, 192, 192, 192, 203, 203, 204, 217, 218, 218, 221, 222, 223, 223, 229, 231, 231, 231, 238, 238, 239, 240, 247, 247, 252, 253, 253, 262, 264, 264, 272, 272, 275, 277, 277, 282, 292, 295, 295, 303, 305, 308, 308, 310, 310, 312, 321, 321, 489, 491, 491, 495, 495, 500, 574, 574, 575, 575, 575, 575, 581, 583, 583, 588, 591, 591], "ζ = 1/2": [92, 92, 94, 94, 133, 134, 134, 149, 159, 163, 163, 163, 164, 168, 168, 173, 173, 174, 174, 178, 180, 183, 183, 187, 187, 208, 214, 215, 215, 217, 217, 219, 219, 219, 221, 226, 231, 231, 232, 232, 239, 242, 242, 246, 246, 246, 250, 253, 253, 259, 259, 272, 272, 277, 279, 279, 283, 292, 302, 302, 302, 303, 303, 303, 311, 312, 312, 315, 315, 489, 491, 491, 495, 495, 498, 574, 574, 577, 577, 578, 580, 580, 583, 584, 584, 591, 591]}}, "density_of_states": {"bin_width_cm-1": 40, "percent_of_modes": [0, 1, 3, 8, 17, 20, 16, 14, 1, 0, 0, 0, 7, 0, 14]}, "mean_frequency_cm-1": 289, "mean_frequency_by_element_cm-1": {"Mo": 181, "Co": 231, "B": 530}, "debye_temperature_of_the_mean_frequency_K": 555, "widest_gap_cm-1": 153, "branch_groups": [{"branches": 57, "range_cm-1": [0, 283], "kinetic_energy_percent": {"Co": 88, "Mo": 10}}, {"branches": 12, "range_cm-1": [292, 333], "kinetic_energy_percent": {"Co": 95}}, {"branches": 6, "range_cm-1": [486, 501], "kinetic_energy_percent": {"B": 91}}, {"branches": 12, "range_cm-1": [573, 591], "kinetic_energy_percent": {"B": 94}}], "zero_point_energy_meV_per_atom": 53.8, "vibrational_free_energy_meV_per_atom": {"50 K": 54, "100 K": 52, "200 K": 43, "298 K": 24, "600 K": -71, "1000 K": -254}, "vibrational_entropy_J_per_K_mol_atoms": {"50 K": 0.7, "100 K": 4.6, "200 K": 14.1, "298 K": 21.8, "600 K": 37.6, "1000 K": 49.9}, "isochoric_heat_capacity_J_per_K_mol_atoms": {"50 K": 2.4, "100 K": 9.5, "200 K": 17.6, "298 K": 20.9, "600 K": 23.8, "1000 K": 24.5}, "isochoric_specific_heat_at_298_K_J_per_g_K": 0.405, "mean_on_site_force_constant_N_per_m": {"Mo": 203, "Co": 204, "B": 184}, "rms_displacement_along_one_axis_at_298_K_Å": {"Mo": 0.059, "Co": 0.06, "B": 0.069}, "rms_displacement_along_one_axis_at_0_K_Å": {"Mo": 0.033, "Co": 0.037, "B": 0.057}}, "ground_state": {"method": "r²SCAN", "program": "dft", "energy_above_hull_meV_per_atom": 31, "magnetic_order": "ferromagnetic"}, "notes_on_the_results": {"notes": ["Those differ slightly, which adds to the error of any difference between the runs, and can by itself fail a check.", "The zone's boundary is listed only where a wave doubles the cell. The softest mode there has 89% of its kinetic energy on Co, and moves the atoms mostly across the wavevector. Co moves furthest.", "The forces are those of its calculated ferromagnetic order at 0 K."]}, "run_times": {"this_property": ["r²SCAN single point, 7 runs (29 atoms, 8×8×8 k-mesh, spin-polarised): 35 s to 9.5 min each on 16 vCPUs (AMD EPYC), summing to 48 min.", "r²SCAN single point, 16 runs (58 atoms, 256 k-points, spin-polarised): 12 to 41 min each on 32 vCPUs, summing to 4.7 h.", "r²SCAN single point, 3 runs (58 atoms, 256 k-points, spin-polarised): 82 min to 2.4 h each on 32 vCPUs (Intel Xeon), summing to 5.2 h.", "phonopy, phonon spectrum and thermal properties from given force constants (29 atoms): 3 s on 4 vCPUs (AMD EPYC).", "phonopy, phonon density of states from given force constants (29 atoms): 2 s on 4 vCPUs (AMD EPYC).", "phonopy, phonon dispersion from given force constants (29 atoms): 2 s on 4 vCPUs (AMD EPYC).", "Together these used 328 vCPU-hours."]}}